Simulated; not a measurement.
{"material": "Nb on GaP(001)", "family": "semiconductors under one contact", "design": {"semiconductor": "GaP", "face": "(001)", "contact": "Nb"}, "name": "Nb on GaP(001)", "semiconductor": "GaP", "semiconductor_face": "(001)", "contact": "Nb", "contact_structure": "bcc", "contact_space_group": "Im-3m", "spin": "none, so any magnetic order is left out", "terminating_element": null, "segregated_element": null, "method": "Periodic cells of alternating semiconductor and contact, each with two interfaces and its own orientation of the contact, which takes the strain. The learned potential PET-MAD chose each cell's endings and arrangement. Our DFT code then relaxed all but the semiconductor's middle in r²SCAN (PAW, 480 eV). A barrier joins r²SCAN's Fermi level to the bulk's HSE06 band edges through the electrostatic potential in that middle, with spin–orbit coupling in the valence edge. It and the interface energy are means of the cell's two interfaces. The interface energy is against the bulk semiconductor and the strained contact, whose strain energy is the learned potential's, at the chemical potentials given, which are in the middle of any range that is left free, and against the pure element for any added atoms. That with no reservoir has each cell at the potentials that favour it least, of those that the two crystals allow. A relaxation has settled once its forces are under 0.12 eV/Å and the next step promises under 0.03 eV, or once they are under 0.35 eV/Å and two steps have gained under 0.03 eV.", "check_against_measurements": {"summary": "The calculated electron barriers were compared with 84 published values, for cleanly laid metals and a few silicides on 16 semiconductors, and their difference between two semiconductors under one contact was 0.42 eV off (root mean square), or 0.38 eV without two partly finished cases. Diamond, SiC, GaN and ZnO were then set aside, as their barriers had been 0.6 to 1.2 eV off in separate checks of changing the contact, and on the other eleven it was 0.30 eV off, against 0.58 eV for predicting none, with barriers that were 0.16 eV too low on average, and nearly 0.4 eV on ZnS, ZnTe and CdTe. The difference between two contacts on one III–V crystal was worse than predicting none, and so was that between two nitrides or other such compounds on Si or Ge. On Ge, counting a later comparison, six of the seven contacts that were calculated under 0.35 eV measure 0.49 to 0.60. The ordered alloys, InAs, GaSb, AlSb, AlP, BP, BAs, BeTe, CdSe, the polar faces of CdS, compound contacts on any of these but Si and Ge, hole barriers, interface energies and the effect of changing the face are unchecked.", "properties": {"electron barrier": {"bar": "missed, with an error in a change of 0.42 eV, against a bar of 0.40 and 1.50 for predicting no change, once two partly finished cases are counted", "least_change_taken_as_resolved": "0.45 eV"}}, "failed": {"a barrier's change between two contacts on one III–V crystal": "an error in a change of 0.22 eV, against a bar of 0.40 and 0.17 for predicting no change", "a barrier's change between two nitrides or other such compounds on Si or Ge": "an error in a change of 0.36 eV, against a bar of 0.40 and 0.26 for predicting no change"}}, "notes": ["every interface is clean and at 0 K; the search lets the outer 3 to 4 Å of each crystal mix, which for a reactive metal can take up most or all of the contact, as that may be only 11 Å thick", "the search is short and can miss the lowest arrangement, and the barriers have no image lowering or band bending", "the k-mesh is shifted to leave out the zone's centre, so states at a band's very edge aren't sampled; a negative barrier means that the Fermi level lies in the band, and its size is rough", "VASP supplied the band edges' small steps from the k-mesh to the true extrema, and the spin–orbit shift"], "caution": "Some of these results are doubtful; see the notes after them.", "electron_barrier_eV": 1.08, "hole_barrier_eV": 1.16, "hse06_band_gap_eV": 2.23, "interface_energy_J_per_m2": -0.56, "interface_energy_with_no_reservoir_J_per_m2": -0.21, "values_are": "means over the cells", "cells_without_a_result": 0, "barrier_standard_error_eV": 0.27, "barrier_standard_error_is": "from the difference between a cell's two interfaces", "chemical_potentials_against_the_elements_eV": {"Ga": -0.53, "P": -0.53, "Nb": 0.0}, "cells": [{"contact_face": "(100)", "contact_strains_percent": [4.4, 4.4], "area_angstrom2": 59.4, "formula": "Ga32Nb41P38", "electron_barrier_eV": 1.1, "hole_barrier_eV": 1.14, "interface_energy_J_per_m2": -0.8, "rough_electron_barriers_at_the_semiconductors_upper_and_lower_faces_from_the_field_in_its_middle_eV": [1.36, 0.83], "depth_of_the_deepest_atom_whose_bonding_differs_from_the_bulks_angstrom": 4.1, "k_mesh": [4, 4, 1], "largest_force_eV_per_angstrom": 0.082, "relaxation_settled": true, "thickest_mixed_layer_angstrom": 1.9, "contact_atoms": 41, "contact_atoms_over_3.6_angstrom_from_the_semiconductors": 20, "structure_from_the_learned_potential": {"lattice_angstrom": [[7.707, 0.0, 0.0], [0.0, 7.707, 0.0], [1.335, -1.222, 36.082]], "species": ["Nb", "Nb", "Nb", "Nb", "Nb", "Nb", "Nb", "Nb", "Nb", "Nb", "Nb", "Nb", "Nb", "Nb", "Nb", "P", "P", "P", "P", "P", "Nb", "Ga", "Ga", "Ga", "Ga", "P", "P", "P", "P", "Ga", "Ga", "Ga", "Ga", "P", "P", "P", "P", "Ga", "Ga", "Ga", "Ga", "P", "P", "P", "P", "Ga", "Ga", "Ga", "Ga", "P", "P", "P", "P", "Ga", "Ga", "Ga", "Ga", "P", "P", "P", "P", "Ga", "Ga", "Ga", "Ga", "P", "P", "P", "P", "Ga", "Ga", "Ga", "Ga", "P", "P", "P", "P", "Ga", "Ga", "Ga", "Ga", "P", "P", "P", "P", "P", "Nb", "Nb", "Nb", "Nb", "Nb", "Nb", "Nb", "Nb", "Nb", "Nb", "Nb", "Nb", "Nb", "Nb", "Nb", "Nb", "Nb", "Nb", "Nb", "Nb", "Nb", "Nb", "Nb", "Nb", "Nb"], "cartesian_positions_angstrom": [[4.11, 3.929, -15.02], [2.574, 7.01, -15.005], [1.015, 2.383, -15.018], [5.636, 0.836, -14.999], [7.184, 5.472, -15.002], [1.783, 4.708, -13.518], [0.246, 0.066, -13.508], [6.424, 3.164, -13.499], [3.342, 1.598, -13.464], [4.904, 6.254, -13.426], [4.131, 3.921, -11.788], [2.566, 7.021, -11.729], [1.014, 2.397, -11.711], [5.663, 0.83, -11.68], [7.241, 5.488, -11.602], [1.89, 4.673, -10.956], [0.266, 0.116, -10.928], [6.426, 3.182, -10.924], [3.328, 1.635, -10.851], [4.858, 6.205, -10.797], [4.008, 0.041, -9.074], [1.592, 2.069, -9.056], [5.457, 2.132, -8.966], [6.335, 5.716, -8.819], [1.262, 5.739, -8.877], [1.903, 0.046, -7.669], [5.906, -0.024, -7.484], [1.888, 3.864, -7.506], [5.756, 3.889, -7.467], [3.812, 3.874, -6.137], [3.89, -0.014, -6.111], [-0.002, 3.834, -6.124], [0.08, 0.014, -6.084], [3.854, 5.781, -4.769], [3.854, 1.927, -4.769], [0.0, 5.781, -4.769], [0.0, 1.927, -4.769], [5.781, 1.927, -3.406], [5.781, 5.781, -3.406], [1.927, 1.927, -3.406], [1.927, 5.781, -3.406], [5.781, 3.854, -2.044], [5.781, 0.0, -2.044], [1.927, 3.854, -2.044], [1.927, 0.0, -2.044], [0.0, 0.0, -0.681], [0.0, 3.854, -0.681], [3.854, 0.0, -0.681], [3.854, 3.854, -0.681], [0.0, 1.927, 0.681], [0.0, 5.781, 0.681], [3.854, 1.927, 0.681], [3.854, 5.781, 0.681], [1.927, 5.781, 2.044], [1.927, 1.927, 2.044], [5.781, 5.781, 2.044], [5.781, 1.927, 2.044], [1.927, 0.0, 3.406], [1.927, 3.854, 3.406], [5.781, 0.0, 3.406], [5.781, 3.854, 3.406], [3.854, 3.854, 4.769], [3.854, 0.0, 4.769], [7.708, 3.854, 4.769], [7.708, 0.0, 4.769], [3.854, 5.78, 6.163], [3.852, 1.926, 6.093], [7.705, 5.78, 6.139], [7.707, 1.926, 6.146], [5.737, 1.964, 7.468], [1.969, 1.889, 7.472], [1.905, 5.769, 7.521], [5.801, 5.796, 7.523], [5.762, 0.054, 8.831], [1.94, 3.803, 8.832], [5.752, 3.866, 8.921], [1.951, 7.692, 8.924], [7.685, 0.595, 10.097], [0.015, 3.258, 10.097], [3.812, 3.824, 10.321], [3.89, 0.024, 10.324], [3.853, 5.773, 11.995], [0.782, 4.301, 12.142], [6.927, 7.244, 12.142], [2.351, 1.164, 12.194], [5.355, 2.673, 12.193], [0.001, 1.92, 12.785], [3.076, 3.46, 12.968], [4.633, 0.379, 12.968], [6.154, 4.994, 12.986], [1.555, 6.554, 12.989], [3.855, 5.772, 14.672], [0.743, 4.221, 14.72], [6.964, 7.329, 14.721], [2.298, 1.152, 14.752], [5.412, 2.688, 14.752], [0.004, 1.921, 16.241], [3.082, 3.473, 16.244], [4.638, 0.366, 16.245], [1.549, 6.54, 16.258], [6.168, 5.009, 16.256], [6.947, 7.317, 17.877], [3.874, 5.777, 17.87], [0.793, 4.237, 17.871], [5.417, 2.691, 17.876], [2.33, 1.154, 17.873], [7.739, 1.935, 19.454], [4.657, 0.38, 19.454], [1.572, 6.555, 19.447], [6.202, 5.013, 19.457], [3.118, 3.468, 19.445]]}, "structure_relaxed_in_r2scan": {"lattice_angstrom": [[7.707, 0.0, 0.0], [0.0, 7.707, 0.0], [1.371, -1.091, 36.016]], "species": ["Nb", "Nb", "Nb", "Nb", "Nb", "Nb", "Nb", "Nb", "Nb", "Nb", "Nb", "Nb", "Nb", "Nb", "Nb", "P", "P", "P", "P", "P", "Nb", "Ga", "Ga", "Ga", "Ga", "P", "P", "P", "P", "Ga", "Ga", "Ga", "Ga", "P", "P", "P", "P", "Ga", "Ga", "Ga", "Ga", "P", "P", "P", "P", "Ga", "Ga", "Ga", "Ga", "P", "P", "P", "P", "Ga", "Ga", "Ga", "Ga", "P", "P", "P", "P", "Ga", "Ga", "Ga", "Ga", "P", "P", "P", "P", "Ga", "Ga", "Ga", "Ga", "P", "P", "P", "P", "Ga", "Ga", "Ga", "Ga", "P", "P", "P", "P", "P", "Nb", "Nb", "Nb", "Nb", "Nb", "Nb", "Nb", "Nb", "Nb", "Nb", "Nb", "Nb", "Nb", "Nb", "Nb", "Nb", "Nb", "Nb", "Nb", "Nb", "Nb", "Nb", "Nb", "Nb", "Nb"], "cartesian_positions_angstrom": [[4.04, 3.776, -15.061], [2.51, 6.862, -15.016], [0.942, 2.235, -15.03], [5.553, 0.68, -15.012], [7.105, 5.316, -15.022], [1.718, 4.537, -13.55], [0.176, -0.098, -13.54], [6.33, 3.002, -13.5], [3.25, 1.435, -13.479], [4.823, 6.078, -13.446], [4.049, 3.741, -11.791], [2.484, 6.837, -11.726], [0.922, 2.21, -11.713], [5.567, 0.655, -11.741], [7.137, 5.29, -11.661], [1.777, 4.473, -11.01], [0.169, -0.066, -10.954], [6.33, 2.992, -10.898], [3.244, 1.466, -10.856], [4.801, 6.048, -10.795], [3.909, -0.114, -9.084], [1.508, 2.159, -9.022], [5.386, 1.985, -8.919], [6.407, 5.587, -8.858], [1.471, 5.92, -9.052], [1.891, 0.206, -7.57], [5.838, -0.194, -7.508], [1.916, 3.999, -7.563], [5.783, 3.777, -7.476], [3.825, 3.874, -6.168], [3.851, -0.012, -6.107], [0.037, 3.84, -6.148], [0.024, 0.008, -6.108], [3.854, 5.781, -4.769], [3.854, 1.927, -4.769], [0.0, 5.781, -4.769], [0.0, 1.927, -4.769], [5.781, 1.927, -3.406], [5.781, 5.781, -3.406], [1.927, 1.927, -3.406], [1.927, 5.781, -3.406], [5.781, 3.854, -2.044], [5.781, 0.0, -2.044], [1.927, 3.854, -2.044], [1.927, 0.0, -2.044], [0.0, 0.0, -0.681], [0.0, 3.854, -0.681], [3.854, 0.0, -0.681], [3.854, 3.854, -0.681], [0.0, 1.927, 0.681], [0.0, 5.781, 0.681], [3.854, 1.927, 0.681], [3.854, 5.781, 0.681], [1.927, 5.781, 2.044], [1.927, 1.927, 2.044], [5.781, 5.781, 2.044], [5.781, 1.927, 2.044], [1.927, 0.0, 3.406], [1.927, 3.854, 3.406], [5.781, 0.0, 3.406], [5.781, 3.854, 3.406], [3.854, 3.854, 4.769], [3.854, 0.0, 4.769], [7.708, 3.854, 4.769], [7.708, 0.0, 4.769], [3.855, 5.78, 6.16], [3.854, 1.927, 6.092], [7.707, 5.78, 6.134], [7.708, 1.926, 6.15], [5.734, 1.978, 7.481], [1.974, 1.874, 7.481], [1.906, 5.791, 7.525], [5.802, 5.768, 7.528], [5.798, 0.045, 8.805], [1.909, 3.808, 8.804], [5.721, 3.864, 8.96], [1.988, 7.693, 8.959], [7.7, 0.617, 10.111], [0.009, 3.23, 10.111], [3.724, 3.797, 10.342], [3.982, 0.041, 10.344], [3.866, 5.778, 11.992], [0.794, 4.275, 12.137], [6.933, 7.277, 12.136], [2.347, 1.168, 12.19], [5.379, 2.675, 12.2], [0.012, 1.921, 12.939], [3.085, 3.459, 13.001], [4.642, 0.386, 13.008], [6.16, 4.994, 13.01], [1.567, 6.559, 13.017], [3.862, 5.777, 14.689], [0.757, 4.229, 14.738], [6.963, 7.32, 14.739], [2.296, 1.144, 14.781], [5.428, 2.704, 14.792], [0.006, 1.925, 16.284], [3.088, 3.477, 16.28], [4.629, 0.355, 16.288], [1.548, 6.534, 16.298], [6.168, 5.017, 16.292], [6.927, 7.312, 17.872], [3.863, 5.769, 17.848], [0.786, 4.231, 17.863], [5.405, 2.691, 17.864], [2.31, 1.149, 17.862], [7.713, 1.925, 19.407], [4.63, 0.353, 19.419], [1.548, 6.544, 19.394], [6.17, 5.006, 19.423], [3.078, 3.455, 19.4]]}}, {"contact_face": "(110)", "contact_strains_percent": [1.1, -4.7], "area_angstrom2": 44.6, "formula": "Ga24Nb37P27", "electron_barrier_eV": 1.06, "hole_barrier_eV": 1.17, "interface_energy_J_per_m2": -0.32, "rough_electron_barriers_at_the_semiconductors_upper_and_lower_faces_from_the_field_in_its_middle_eV": [1.52, 0.6], "depth_of_the_deepest_atom_whose_bonding_differs_from_the_bulks_angstrom": 4.0, "k_mesh": [6, 4, 1], "largest_force_eV_per_angstrom": 0.066, "relaxation_settled": true, "thickest_mixed_layer_angstrom": 2.7, "contact_atoms": 37, "contact_atoms_over_3.6_angstrom_from_the_semiconductors": 14, "structure_from_the_learned_potential": {"lattice_angstrom": [[3.854, 3.854, 0.0], [-7.707, 3.854, 0.0], [0.087, 1.018, 37.143]], "species": ["Nb", "Nb", "Nb", "Nb", "Nb", "Nb", "P", "P", "Nb", "Nb", "Nb", "Nb", "P", "Nb", "Nb", "Ga", "Ga", "Ga", "P", "P", "P", "Ga", "Ga", "Ga", "P", "P", "P", "Ga", "Ga", "Ga", "P", "P", "P", "Ga", "Ga", "Ga", "P", "P", "P", "Ga", "Ga", "Ga", "P", "P", "P", "Ga", "Ga", "Ga", "P", "P", "P", "Ga", "Ga", "Ga", "P", "P", "P", "Ga", "Ga", "Ga", "Nb", "P", "P", "Nb", "Nb", "Nb", "Nb", "Nb", "Nb", "P", "Nb", "Nb", "Nb", "Nb", "Nb", "Nb", "Nb", "Nb", "Nb", "Nb", "Nb", "Nb", "Nb", "Nb", "Nb", "Nb", "Nb", "Nb"], "cartesian_positions_angstrom": [[-3.672, 2.357, -14.1], [-1.079, 1.253, -14.113], [-4.265, 5.726, -14.018], [-1.752, 4.366, -13.972], [-6.186, 3.797, -13.968], [0.861, 3.13, -13.941], [-3.917, 3.845, -12.169], [3.168, 3.721, -12.114], [-2.416, 6.018, -11.623], [-1.491, 2.71, -11.621], [-5.899, 5.408, -11.438], [0.504, 4.582, -11.439], [0.167, 2.636, -9.79], [-4.034, 3.804, -9.705], [-7.543, 3.823, -9.721], [-1.559, 5.293, -9.271], [-2.227, 1.818, -9.005], [-5.482, 5.81, -8.705], [-5.802, 3.694, -7.627], [-2.026, 3.758, -7.528], [2.003, 3.893, -7.438], [-3.901, 3.855, -6.114], [0.037, 0.009, -6.085], [-0.033, 3.843, -6.146], [-3.854, 5.781, -4.769], [0.0, 1.927, -4.769], [-3.854, 1.927, -4.769], [-1.927, 1.927, -3.406], [-1.927, 5.781, -3.406], [1.927, 1.927, -3.406], [-1.927, 3.854, -2.044], [-5.781, 3.854, -2.044], [1.927, 3.854, -2.044], [0.0, 0.0, -0.681], [0.0, 3.854, -0.681], [-3.854, 3.854, -0.681], [0.0, 1.927, 0.681], [-3.854, 1.927, 0.681], [-3.854, 5.781, 0.681], [-1.927, 5.781, 2.044], [1.927, 1.927, 2.044], [-1.927, 1.927, 2.044], [-5.781, 3.854, 3.406], [1.927, 3.854, 3.406], [-1.927, 3.854, 3.406], [0.0, 3.854, 4.769], [-3.854, 3.854, 4.769], [0.0, 0.0, 4.769], [-3.853, 1.929, 6.118], [-3.869, 5.779, 6.123], [0.008, 1.924, 6.154], [-1.933, 5.802, 7.466], [-1.948, 1.88, 7.508], [1.947, 1.965, 7.544], [-1.72, 3.839, 8.778], [-6.008, 3.88, 8.864], [1.945, 3.856, 9.008], [-3.855, 3.868, 9.554], [-0.849, 0.883, 10.998], [1.027, 2.863, 11.019], [-1.647, 3.706, 11.332], [-4.027, 2.167, 11.356], [-3.53, 5.518, 11.43], [-5.965, 4.031, 11.508], [0.987, 4.732, 13.184], [-4.63, 6.739, 13.272], [-0.42, 2.32, 13.346], [-3.675, 3.768, 13.426], [-1.776, 5.688, 13.448], [-6.165, 4.58, 13.996], [-1.307, 3.903, 15.709], [-0.671, 0.674, 15.78], [1.25, 2.656, 15.805], [-3.224, 1.966, 15.81], [-3.963, 5.168, 15.864], [-5.831, 3.156, 15.983], [-0.968, 2.253, 18.193], [-6.146, 4.798, 18.299], [-3.572, 3.493, 18.254], [0.94, 4.193, 18.253], [-4.234, 6.728, 18.237], [-1.642, 5.399, 18.297], [-0.654, 0.64, 20.669], [-5.829, 3.164, 20.753], [-3.232, 1.869, 20.658], [1.287, 2.559, 20.734], [-3.895, 5.08, 20.682], [-1.325, 3.833, 20.661]]}, "structure_relaxed_in_r2scan": {"lattice_angstrom": [[3.854, 3.854, 0.0], [-7.707, 3.854, 0.0], [0.072, 1.069, 37.047]], "species": ["Nb", "Nb", "Nb", "Nb", "Nb", "Nb", "P", "P", "Nb", "Nb", "Nb", "Nb", "P", "Nb", "Nb", "Ga", "Ga", "Ga", "P", "P", "P", "Ga", "Ga", "Ga", "P", "P", "P", "Ga", "Ga", "Ga", "P", "P", "P", "Ga", "Ga", "Ga", "P", "P", "P", "Ga", "Ga", "Ga", "P", "P", "P", "Ga", "Ga", "Ga", "P", "P", "P", "Ga", "Ga", "Ga", "P", "P", "P", "Ga", "Ga", "Ga", "Nb", "P", "P", "Nb", "Nb", "Nb", "Nb", "Nb", "Nb", "P", "Nb", "Nb", "Nb", "Nb", "Nb", "Nb", "Nb", "Nb", "Nb", "Nb", "Nb", "Nb", "Nb", "Nb", "Nb", "Nb", "Nb", "Nb"], "cartesian_positions_angstrom": [[-3.669, 2.344, -14.099], [-1.066, 1.224, -14.06], [-4.274, 5.686, -13.995], [-1.764, 4.346, -13.964], [-6.199, 3.755, -13.975], [0.876, 3.113, -13.931], [-3.985, 3.795, -12.159], [3.158, 3.672, -12.066], [-2.442, 5.949, -11.64], [-1.548, 2.738, -11.611], [-5.994, 5.363, -11.489], [0.423, 4.634, -11.445], [0.159, 2.606, -9.801], [-4.075, 3.806, -9.717], [-7.49, 3.711, -9.655], [-1.63, 5.356, -9.24], [-2.216, 1.825, -9.022], [-5.515, 5.782, -8.679], [-5.799, 3.688, -7.559], [-1.986, 3.75, -7.538], [1.986, 3.902, -7.454], [-3.856, 3.856, -6.127], [0.015, 0.016, -6.091], [-0.028, 3.842, -6.153], [-3.854, 5.781, -4.769], [0.0, 1.927, -4.769], [-3.854, 1.927, -4.769], [-1.927, 1.927, -3.406], [-1.927, 5.781, -3.406], [1.927, 1.927, -3.406], [-1.927, 3.854, -2.044], [-5.781, 3.854, -2.044], [1.927, 3.854, -2.044], [0.0, 0.0, -0.681], [0.0, 3.854, -0.681], [-3.854, 3.854, -0.681], [0.0, 1.927, 0.681], [-3.854, 1.927, 0.681], [-3.854, 5.781, 0.681], [-1.927, 5.781, 2.044], [1.927, 1.927, 2.044], [-1.927, 1.927, 2.044], [-5.781, 3.854, 3.406], [1.927, 3.854, 3.406], [-1.927, 3.854, 3.406], [0.0, 3.854, 4.769], [-3.854, 3.854, 4.769], [0.0, 0.0, 4.769], [-3.859, 1.932, 6.116], [-3.864, 5.775, 6.123], [0.004, 1.924, 6.148], [-1.934, 5.803, 7.484], [-1.955, 1.87, 7.512], [1.949, 1.957, 7.543], [-1.708, 3.832, 8.773], [-6.023, 3.882, 8.872], [1.957, 3.843, 9.001], [-3.866, 3.822, 9.57], [-0.898, 0.944, 11.005], [1.083, 2.845, 11.033], [-1.635, 3.782, 11.317], [-4.029, 2.158, 11.358], [-3.59, 5.505, 11.473], [-6.012, 3.975, 11.545], [1.029, 4.717, 13.202], [-4.524, 6.812, 13.36], [-0.414, 2.358, 13.321], [-3.69, 3.728, 13.458], [-1.774, 5.654, 13.475], [-6.163, 4.611, 13.983], [-1.31, 3.892, 15.715], [-0.658, 0.673, 15.778], [1.26, 2.652, 15.807], [-3.231, 1.957, 15.836], [-3.946, 5.154, 15.878], [-5.84, 3.158, 15.965], [-0.968, 2.252, 18.181], [-6.137, 4.792, 18.267], [-3.569, 3.505, 18.224], [0.938, 4.193, 18.226], [-4.243, 6.735, 18.227], [-1.638, 5.416, 18.261], [-0.677, 0.664, 20.629], [-5.843, 3.186, 20.675], [-3.234, 1.894, 20.59], [1.276, 2.566, 20.649], [-3.897, 5.101, 20.593], [-1.32, 3.844, 20.606]]}}], "notes_on_the_results": {"notes": ["in cells 1 and 2 the two interfaces together are rich in the semiconductor's anions, as the search could choose among a face's endings and add atoms; a real contact with fewer to draw on could have another barrier", "in all of its cells the two crystals have mixed, so the interface isn't abrupt: the barrier there is that of the mixed layer found, and not of the contact's own crystal and face, and the interface energy includes the heat of that reaction, as far as this thin cell and short search let it go", "the search could add or remove atoms at the chemical potentials given, as if from a reservoir, and the interface energy includes what that gained; had the two crystals been their only source, with pure elements left over, the same cells would give −0.21 J/m², or less if those elements reacted in turn"]}, "run_times": ["structure search with the learned potential PET-MAD, 6 runs (88 to 178 atoms): 371 to 1,061 s each on 16 vCPUs (AMD EPYC, Intel Xeon).", "r²SCAN relaxation in our DFT code, 2 runs (88 to 111 atoms): 102 to 195 s each on 16 vCPUs (AMD EPYC, Intel Xeon).", "r²SCAN single point in our DFT code (111 atoms): 349 s on 16 vCPUs (AMD EPYC).", "r²SCAN single point in our DFT code (88 atoms): 118 s on 16 vCPUs (Intel Xeon)."]}